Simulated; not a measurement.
{"fragment": "SiClN(C(CH3)(NCH3))(CH3)", "formula": "SiC4H9N2Cl", "face": "NiSi(111)", "about": "Part of a network of reactions for the thermal atomic layer deposition of NiSi on itself. The slab was cut from the crystal at rev-vdW-DF2's lattice (a = 5.156, b = 3.364, c = 5.600 Å), and is 8.2 Å thick, with its lowest 57% of atoms held and Ni and Si outermost. In rev-vdW-DF2 it had the lowest surface energy, by only 1 to 3%, of 39 endings of 9 low-index faces that aren't polar, each in its smallest cell, at chemical potentials midway between those of the film's equilibria with its two neighbouring solids. In rev-vdW-DF2's tests of this slab with Cl, CO and an adatom, a finer k-mesh than the energies' moved an energy of adsorption by up to 0.01 eV (0.8%), a wider cell (where the site was the same) by 0.009 eV (0.7%), and more held layers by 0.03 eV (2.3%), where the percentages are of those energies' mean size.", "method": "Plane-wave PAW DFT. rev-vdW-DF2 made the structures and vibrations, from starts that learned potentials proposed, and r²SCAN+rVV10, optB88-vdW and RPBE are single points on those structures. optB88-vdW is close kin to rev-vdW-DF2, so their agreement shows little, and RPBE has no dispersion, so it binds large fragments too weakly. A star marks what is adsorbed. Each fragment is alone in its cell on a clean face, where a film that grows is crowded and rough. Energies are electronic, with no zero-point energy unless they say so. The slab is Ni42Si48, with its lowest 51 atoms held, in a cell of 1.16 nm² by 27.5 Å, with a dipole correction. Its k-mesh is 2×2 shifted for structures and 3×3 shifted for energies, which are extrapolated from a Gaussian smearing of 0.2 eV. Each energy had a search for lower electronic states. rev-vdW-DF2's also tested for a magnet, and the other methods have spin only where it found one. Free molecules and solids were relaxed in rev-vdW-DF2 too, in cells and meshes of their own, and each method has one cutoff for them and the slab. Atoms count as bonded within 1.22 times the sum of their covalent radii plus 0.1 Å, and hollows of different stacking aren't told apart. Wavenumbers are with the slab held still, so by the reduced mass the stretch of a bond to one of its atoms is too low, by up to about half where that atom is much the lighter.", "search": "The learned potential PET-MAD relaxed 112 starts, which were made by docking it at random sites. It then tried 96 changes to the lowest. Another learned potential relaxed 144 more starts. DFT relaxed 5 of the proposed structures.", "known_errors": ["Against 9 binding energies of H, O and small molecules on Ru, Rh and Ir, derived from measurements, the mean absolute error was 0.33 eV (29% of the mean size) in rev-vdW-DF2, 0.49 (43%) in r²SCAN+rVV10, 0.33 (29%) in optB88-vdW and 0.29 (25%) in RPBE. In rev-vdW-DF2, all of them were too strong. RPBE's error is mostly that of NH₃ and two alkanes, which it binds too weakly or not at all. In rev-vdW-DF2, 7 differences between them of over 0.2 eV (0.61 on average) were 25% off, and 100% had the right sign. So rev-vdW-DF2 missed our pass mark (0.2 eV and 25%, with differences under 50% off and 85% right in sign). Trends between faces are barely tested. No measured case had a halogen, a precursor or a large ligand, or was on Mo or a compound.", "A random 75 early fragments were searched again, about three times as hard and from another seed. In rev-vdW-DF2 that found a state over 0.1 eV lower (3% of a mean formation energy) in 6 of them, by at most 0.8 eV. The larger ones among them had had about 50 to 65 starts on PET-MAD, where later ones have 112."], "first_starts_that_became_something_else_on_PET-MAD": {"SiN(C(CH3)(NCH3))(CH3)* + Cl*": 13, "[CH3][N]1[C]2([CH3])[N]([CH3])[Si]12[Cl]*": 3, "Me-amd* + SiCl*": 1, "[CH3][N]1[Si]2[N]([CH3])[C]12[CH3]* + Cl*": 1, "others": 4}, "formation_energy_eV": {"reaction": "4 CH4(g) + 2 NH3(g) + SiH4(g) + HCl(g) → SiClN(C(CH3)(NCH3))(CH3)* + 9 H2(g)", "rev-vdW-DF2": 1.28, "r²SCAN+rVV10": 1.64, "optB88-vdW": 1.2, "RPBE": 4.18, "range": "2.98 eV, 144% of their mean size (0.44 eV without RPBE)", "signs": "agree"}, "in_rev-vdW-DF2": {"bonded": "N to 1 Si (×2); C to 1 Si; Si to 3 Si", "bonds_to_the_slab_Å": {"N5–Si(s)": [1.78], "C6–Si(s)": [1.98], "N11–Si(s)": [1.99], "Si16–Si(s)": [2.33, 2.47, 2.81]}, "own_bonds_Å": {"C1–N5": 1.46, "N5–C6": 1.44, "C6–C7": 1.52, "C6–N11": 1.61, "N11–C12": 1.49, "N11–Si16": 1.9, "Si16–Cl17": 2.11}, "bader_charge_e": -1.67, "bader_charges_e": {"C1": 0.33, "N5": -1.38, "C6": -0.01, "C7": 0.02, "N11": -1.47, "C12": 0.27, "Si16": 1.16, "Cl17": -0.74}, "work_function_eV": {"clean": 4.92, "with_it": 4.35}, "largest_move_of_a_slab_atom_Å": 0.23, "poses_and_their_eV_above_it_on_the_structures_mesh": [["N to 1 Si (×2); C to 1 Si; Si to 3 Si", 0.0], ["N to 1 Si; Si to 1 Ni and 2 Si", 0.06], ["N to 1 Si; Si to 1 Ni and 3 Si", 0.09], ["N to 1 Ni and 1 Si; C to 1 Si; N to 1 Si; Si to 1 Ni and 2 Si", 0.14]], "structure_Å": "C1 0.00 0.00 2.69; H2 -0.54 0.93 2.48; H3 1.01 0.27 3.06; H4 -0.53 -0.52 3.50; N5 0.06 -0.78 1.46; C6 0.48 -2.16 1.45; C7 1.38 -2.54 2.63; H8 2.25 -1.87 2.65; H9 1.75 -3.57 2.50; H10 0.86 -2.48 3.59; N11 -0.78 -3.14 1.43; C12 -1.76 -2.76 2.48; H13 -1.32 -2.84 3.48; H14 -2.11 -1.73 2.28; H15 -2.63 -3.43 2.43; Si16 -0.54 -5.03 1.35; Cl17 -0.67 -5.61 3.37; Si(s) -0.31 -0.07 -0.13; Si(s) 1.46 -2.37 -0.25; Si(s) -1.49 -3.06 -0.42; Si(s) -1.88 -6.47 -0.15; Si(s) 1.28 -5.59 0.00"}, "doubts": ["Some of these results are doubtful; see the notes after them."], "notes_on_the_results": {"doubts": ["In DFT 1 of its 5 starts didn't stay whole, and the lowest of those became Me-amd* + SiCl*, so this minimum may be a high and short-lived one, whose energy is no guide to how strongly the face binds it."]}, "run_times": ["a search for a fragment's poses with the learned potential PET-MAD (107 atoms): 878 s on 16 vCPUs (AMD EPYC).", "relaxations with a learned potential, and not DFT (107 atoms): 31 s on one shared H100.", "rev-vdW-DF2 relaxation of a slab, 6 runs (90 to 107 atoms): 40 to 1,563 s each on 16 vCPUs (AMD EPYC, Intel Xeon).", "rev-vdW-DF2 single point on a slab, with a search for lower electronic states, 4 runs (90 to 107 atoms): 25 to 306 s each on 16 vCPUs (AMD EPYC).", "r²SCAN+rVV10 single point on a slab, with a search for lower electronic states, 2 runs (90 to 107 atoms): 171 to 729 s each on 16 vCPUs (AMD EPYC, Intel Xeon).", "optB88-vdW single point on a slab, with a search for lower electronic states, 2 runs (90 to 107 atoms): 38 to 75 s each on 16 vCPUs (AMD EPYC).", "RPBE single point on a slab, with a search for lower electronic states, 2 runs (90 to 107 atoms): 40 to 43 s each on 16 vCPUs (AMD EPYC).", "rev-vdW-DF2 force constants of an adsorbate by finite differences in the DFT code, 3 runs (107 atoms): 589 to 2,219 s each on 16 vCPUs (AMD EPYC, Intel Xeon)."]}